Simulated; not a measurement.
{"formula": "Sr2Pt4AgSn3", "space_group": "P-4m2", "property": "orbital make-up of the electronic states", "method": {"name": "r²SCAN, with Löwdin's projections of the states", "program": "our DFT code", "known_error": "In our tests on 61 crystals, our DFT code and VASP agreed within 0.05 eV on a centre and 1 point on a share nine times in ten, but another choice of orbitals often changes a share by 10 to 60% of itself, and typically moves a centre by 0.1 eV, or by 0.3 for an early metal's d and 0.7 for a metal's p."}, "notes": ["Our DFT code projects the states on free atoms' orbitals, made orthogonal by Löwdin's method, and our own script averages over energy, so counts and shares are approximate.", "A shell's centre is the mean energy of the middle 80% of its filled states, over all its element's atoms, and its marks are the means around their 10% and 90% points. Its count includes its share of the bonds, so a formally empty shell has one too.", "Energies are from the Fermi level, and states are counted down to −12 eV, or −17 for Sn 5s and Sn 5p. A shell may have gaps between its marks, so its centre is a mean and needn't be a level. Weight in a distant band can pull a mark far out, and the centre too.", "Densities of states are of both spins, and are converged to about 5%, except beside narrow peaks and in dips. Those at the Fermi level are averaged over about 0.1 eV, so beside a steep edge they take in its tail.", "The rest of the states lies in shells that aren't named, such as most elements' outer s, or in no orbital, as between the atoms. Most metals' empty p shells aren't projected on, so their neighbours' counts and shares take in part of that weight.", "The empty d shell of Sr is projected on for the shares, and not for the counts.", "The d shell of Sr is wide enough to take in part of the neighbours' states, so its weight at the Fermi level can be too high.", "These states are calculated without spin–orbit coupling, which would split Pt 5d and Sn 5p."], "values": {"filled_shells": {"Pt 5d": {"electrons_per_atom": 9.2, "centre_eV": -3.2, "lower_mark_eV": -4.8, "upper_mark_eV": -1.7}, "Ag 4d": {"electrons_per_atom": 9.8, "centre_eV": -4.65, "lower_mark_eV": -5.4, "upper_mark_eV": -2.4}, "Sn 5s": {"electrons_per_atom": 1.5, "centre_eV": -7.82, "lower_mark_eV": -9.3, "upper_mark_eV": -2.0}, "Sn 5p": {"electrons_per_atom": 2.9, "centre_eV": -3.35, "lower_mark_eV": -5.6, "upper_mark_eV": -0.5}}, "states_at_the_fermi_level_per_eV_per_atom": 0.44, "mean_states_per_eV_per_atom_in_ranges_from_the_fermi_level": {"−1.5 to 0 eV": 0.42, "−0.3 to 0 eV": 0.46, "0 to 0.3 eV": 0.47, "0 to 1.5 eV": 0.41}, "shares_at_the_fermi_level_percent": {"Sn 5p": 36, "Pt 5d": 28, "Sr 4d": 17, "Sn 5s": 4, "Ag 4d": 1, "the rest": 14}, "states_at_the_fermi_level_per_eV_per_atom_of_its_element": {"Sr 4d": 0.37, "Pt 5d": 0.31, "Ag 4d": 0.063, "Sn 5s": 0.057, "Sn 5p": 0.54}}, "structure": {"cell": {"a": 4.57, "c": 10.914}, "sites": [["Sr", "2g", 0, 0.5, 0.2522], ["Pt", "1a", 0, 0, 0], ["Pt", "1b", 0.5, 0.5, 0], ["Pt", "2g", 0, 0.5, 0.6358], ["Ag", "1c", 0.5, 0.5, 0.5], ["Sn", "1d", 0, 0, 0.5], ["Sn", "2g", 0, 0.5, 0.8749]], "relaxed_in": "r²SCAN", "starting_structure": "a calculated one from the Alexandria database"}, "ground_state": {"method": "r²SCAN", "program": "our DFT code", "energy_above_hull_meV_per_atom": 41, "magnetic_order": "none"}, "notes_on_the_results": {"notes": ["Within 1.5 eV of the Fermi level the density of states, per eV and atom and averaged over about 0.1 eV, is highest (0.58) at the lower end of that range. Within 1.5 eV of the Fermi level it is lowest (0.26) at −1.20 eV."]}, "run_times": {"this_property": ["Our DFT code, r²SCAN single point with density of states, 2 runs (10 atoms, 256 k-points, 1,350-point k-mesh for the density of states): 39 to 44 s each on 16 vCPUs (AMD EPYC).", "Of these, the runs added for the analysis of the shells (methods run: r²SCAN) used 12 vCPU-minutes.", "Of these, the runs added for the analysis of the Fermi level (methods run: r²SCAN) used 10 vCPU-minutes.", "A calculation may also rest on runs that weren't added for it."]}}